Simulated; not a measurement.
{"material": "HfO2 with Sm on 18.8% of the cation sites and compensating vacancies on 4.69% of the O sites, stress-free", "series": ["HfO2 with 6 X on cation sites and 3 anion vacancies, in a cell of 32 formula units, stress-free: the element X changes", "HfO2 with 2n Sm on cation sites and n anion vacancies, in a cell of 32 formula units, stress-free: the number n changes", "Fluorite oxides with 6 Sm on cation sites and 3 anion vacancies, in a cell of 32 formula units, stress-free: the host changes"], "method": "Plane-wave PAW DFT in our DFT code, with static nuclei, in a neutral periodic cell of 32 formula units, Hf26Sm6O61. Structures were searched with the learned potential PET-MAD, which also proposed the steps, and relaxed on r²SCAN+rVV10's forces at the k-point (¼, ¼, ¼). Values in r²SCAN, PBEsol and LDA are each relaxed again in that functional, on its own lattice, and HSE06's are single points on the r²SCAN+rVV10 structures. Energies, gaps and charges are taken on four k-points that include Γ, after a search for lower electronic states, which also tries spin in the main method, and in the others if the gap is narrow. A gap is between the last filled and the first empty level there, a defect's included. The smooth cutoff is centred at 570 eV, or 510 eV in HSE06. The cell's edges are free and its angles held. The polar phase's long axis is a, its polar and spacer layers alternate along b, and its polar axis is c. Space groups are those of the pure oxides. The starting state was tested for a plateau by relaxing its atoms further, towards 0.001 eV/Å, and then its cell if they moved, and any fall of over 0.5 meV per formula unit was kept. The reversed states and any minimum on a route weren't tested so. The cations are in one fixed quasi-random arrangement. The 4f shell of Sm is held in the core. Coordinations are Hoppe's effective ones, with their weighted bond lengths. The dopants' and vacancies' sites aren't searched again in the reversed state, so it can differ in energy.", "known_errors": ["The checks against measurements give mean differences, for r²SCAN+rVV10 unless another method is named. Our marks were set beforehand. A value's is in brackets, and changes between compositions or stresses have to be within 50% of their size, with 80% going the right way.", "The polarisation by the tetragonal route, against spontaneous ones inferred from Y-doped HfO2 films: 12% off on 3 values (mark 20%). This met our marks.", "That polarisation, against √3 times the remanent one of (111) HfO2 films with Ce, Y or Zr: 2.1 times as large on 5 values (mark 20%); the changes are 46% off; 2 of 2 go the right way. This missed our marks. A remanent value counts only the part of a film that is polar and switches.", "The steepest slope of a uniform reversal's energy against its polarisation, on the route where it's least, against the coercive fields along c of (111) HfO2 films with Ce, Y or Zr: 7.7 times as large on 5 values (mark 50%). This missed our marks. Films switch by nuclei and moving walls.", "Barriers have no measured values. Other dopants weren't checked, nor the effects of vacancies or strain.", "VASP's r²SCAN+rVV10 differs by 4% on 22 barriers (of 74 meV per formula unit on average).", "In undoped crystals, on 24 barriers (of 106 meV per formula unit on average), the differences from the RPA are 5% for r²SCAN+rVV10, 7% for r²SCAN, 5% for PBEsol, 9% for LDA and 12% for HSE06.", "The free path is searched twice, the second time harder, and the lower sound one is kept. ", "Our DFT code warns that the Berry phases' mesh is coarse, but 2×2×4 k-points changed 15 polarisations by 0.3% at most.", "Another quasi-random arrangement of the dopants changed 48 uniform barriers by 11% on average, and 37 meV per formula unit at most."], "doubts": ["Some of these results are doubtful; see the notes after them."], "starting_state": {"r²SCAN+rVV10": {"a_b_c_A": [5.238, 5.122, 5.142], "volume_per_cation_site_A3": 34.49, "by_element": {"Sm": {"coordination": 7.0, "bond_A": 2.355, "bader_charge_e": 2.21}, "Hf": {"coordination": 6.5, "bond_A": 2.128, "bader_charge_e": 2.72}, "O": {"coordination": 3.3, "bond_A": 2.152, "bader_charge_e": -1.38}}, "mean_anion_shifts_from_fluorite_A": {"tetragonal_along_a": 0.248, "polar_along_c": 0.184, "antipolar_along_c": 0.189}}, "gap_eV": {"r²SCAN+rVV10": 4.26, "HSE06": 5.4}}, "uniform_reversal": {"by the tetragonal structure": {"motion": "The threefold oxygens go back through their fluorite sites, and the same layers end polar.", "no_band_to_a_reversed_state": "In r²SCAN+rVV10 the reversed state relaxed to a structure nearer to the cubic phase. It ended 0.48 Å rms from the pure cubic phase, with 12 atoms over 0.7 Å from its sites, and 25% of the way to the antipolar phase."}, "with the layers changing roles": {"motion": "The spacer layers turn polar as the polar ones turn into spacers. Halfway is the Pbcn structure, or the tetragonal one where the antipolar shift vanishes.", "no_band_to_a_reversed_state": "In r²SCAN+rVV10 the reversed state relaxed to a structure nearer to the tetragonal phase. It ended 0.40 Å rms from the pure tetragonal phase, with 7 atoms over 0.7 Å from its sites, and 36% of the way to the polar phase."}, "across the cation planes": {"motion": "The threefold oxygens go on through a plane of cations, by the Pbcm structure. That moves charge the opposite way to the other two routes.", "no_band_to_a_reversed_state": "In r²SCAN+rVV10 the reversed state relaxed to a structure nearer to the cubic phase. It ended 0.47 Å rms from the pure cubic phase, with 17 atoms over 0.7 Å from its sites, and 33% of the way to the polar phase."}}, "notes_on_the_results": {"doubts": ["The cell that is listed as the polar phase is strongly distorted, and lies 35% of the way to the tetragonal phase. The other energies count from it."]}, "run_times": ["tighter r²SCAN+rVV10 relaxations of the phases in our DFT code, 12 runs (93 atoms): 62 to 466 s each on 8 vCPUs (AMD EPYC, Intel Xeon).", "one route's r²SCAN+rVV10 relaxations and elastic bands in our DFT code, with starts and steps from PET-MAD, 3 runs (93 atoms): 660 to 3,170 s each on 8 vCPUs (Intel Xeon).", "r²SCAN+rVV10 single points in our DFT code, with a search for lower electronic states and Bader charges (93 atoms): 447 s on 16 vCPUs (AMD EPYC 9R45).", "the phases, bands and saddle relaxed again in r²SCAN, in our DFT code, with steps from PET-MAD (93 atoms): 423 s on 8 vCPUs (AMD EPYC).", "tighter r²SCAN relaxations of the phases in our DFT code (93 atoms): 195 s on 8 vCPUs (AMD EPYC).", "r²SCAN single points in our DFT code, with a search for lower electronic states (93 atoms): 401 s on 16 vCPUs (AMD EPYC 9755).", "the phases, bands and saddle relaxed again in PBEsol, in our DFT code, with steps from PET-MAD (93 atoms): 450 s on 8 vCPUs (Intel Xeon).", "tighter PBEsol relaxations of the phases in our DFT code (93 atoms): 190 s on 8 vCPUs (AMD EPYC).", "PBEsol single points in our DFT code, with a search for lower electronic states (93 atoms): 186 s on 16 vCPUs (Intel Xeon 6975P-C).", "the phases, bands and saddle relaxed again in LDA, in our DFT code, with steps from PET-MAD (93 atoms): 269 s on 8 vCPUs (AMD EPYC).", "tighter LDA relaxations of the phases in our DFT code (93 atoms): 202 s on 8 vCPUs (AMD EPYC).", "LDA single points in our DFT code, with a search for lower electronic states (93 atoms): 96 s on 16 vCPUs (AMD EPYC).", "HSE06 single points in our DFT code, with a search for lower electronic states (93 atoms): 40 s on one H100.", "r²SCAN+rVV10 single points in our DFT code, with a search for lower electronic states, 2 runs (93 atoms): 167 to 404 s each on 16 vCPUs (AMD EPYC, Intel Xeon)."]}